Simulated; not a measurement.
{"formula": "C4H2OS4", "space_group": "P2_1/c", "property": "refractive index and optical absorption", "method": {"name": "r²SCAN+rVV10 by independent particles, moved to HSE06's gap, without excitons, local fields, phonons or spin–orbit coupling", "program": "dft", "known_error": "In our tests on three crystals of molecules or rare-gas atoms the refractive index was 6 to 9% too high, partly because their relaxed cells are denser than the measured ones."}, "notes": ["Local fields, which are strong in a molecule or a molecular ion, would lower the index most along its bonds, and can halve the birefringence, though they hardly changed a carbonate's.", "The onsets rest on HSE06's gap, which is too narrow in such crystals, and leave out excitons, which lower a real edge and so take back much of that error, or reverse it. In our two tests, that gap lay 0.3 and 0.4 eV above the measured edge of absorption.", "Coordinates of k are in the reciprocal axes of the conventional cell.", "The remaining notes are on the crystal's structure and ground state.", "In a crystal of molecules, the gap in r²SCAN+rVV10 was typically 35 to 45% narrower than by G₀W₀ in our tests."], "values": {"refractive_index_at_long_wavelengths": 2.07, "electronic_permittivity": 4.28, "refractive_index_at_589_nm": 2.15, "refractive_index_at_589_nm_by_polarisation": {"along b": 1.86, "at 10° from a": 2.22, "nearly perpendicular to the ab plane": 2.35}, "birefringence_at_long_wavelengths": 0.42, "birefringence_at_589_nm": 0.489, "abbe_number": 15, "onset_of_direct_absorption_at_1_per_μm_eV": 3.4, "onset_above_band_gap_eV": 0.06, "onset_of_direct_absorption_at_10_per_μm_eV": 3.53, "direct_absorption_at_589_nm_per_μm": 0, "efficiency_of_an_ideal_solar_cell_0.5_μm_thick_by_direct_absorption_percent": 1.7}, "structure": {"cell": {"a": 7.743, "b": 3.892, "c": 21.301, "beta": 97.52}, "sites": [["C", "4e", 0.0194, 0.2326, 0.1003], ["C", "4e", 0.2233, 0.0472, 0.8428], ["C", "4e", 0.2873, 0.0435, 0.9051], ["C", "4e", 0.4493, 0.6306, 0.6526], ["H", "4e", 0.3439, 0.6991, 0.1617], ["H", "4e", 0.4111, 0.1379, 0.1557], ["O", "4e", 0.1497, 0.1224, 0.5886], ["S", "4e", 0.0157, 0.6118, 0.3215], ["S", "4e", 0.1578, 0.6231, 0.4578], ["S", "4e", 0.3593, 0.2136, 0.7904], ["S", "4e", 0.4963, 0.2125, 0.9264]], "relaxed_in": "r²SCAN+rVV10", "starting_structure": "a measured one from the Crystallography Open Database"}, "ground_state": {"method": "r²SCAN+rVV10", "program": "dft", "energy_above_hull_meV_per_atom": 284, "magnetic_order": "none"}, "notes_on_the_results": {"notes": ["Every transition is moved up by 0.81 eV, which makes the least direct gap 3.39 eV, as in HSE06. The band gap in HSE06 is 3.34 eV, and without phonons nothing is absorbed between the two.", "The transition across r²SCAN+rVV10's least direct gap, at a point near k = (0.47, 0.41, −0.03), is weak: its Kane energy 2|p|²/m is 0.05 eV, as a mean over polarisations. The first transition at that point whose mean Kane energy is 1 eV or more lies 1.93 eV higher.", "The polarisations' onsets lie close together: their spread, from where one reaches 1 per μm to where all do, is 0.05 eV.", "Up to 10 eV, the mean ε₂, smoothed by 0.1 eV, has peaks of 3.8 at 4.1 eV, 4.4 at 6.0 eV and 4.8 at 8.8 eV.", "The remaining notes are on the crystal's structure and ground state.", "Its volume ends 5% smaller than in the measured structure from which it began. The calculation leaves out thermal and zero-point expansion."]}, "run_times": {"this_property": ["HSE06 single point with band energies (44 atoms, 18 k-points, bands at 9 k-points): 50 s on 32 vCPUs (Intel Xeon).", "r²SCAN+rVV10 single point with independent-particle optics (44 atoms, 30 k-points, 230 bands, k·p interpolation between the k-points): 23 s on 16 vCPUs (AMD EPYC).", "r²SCAN+rVV10 single point with independent-particle optics (44 atoms, 30 k-points, 1 k-point for the optics, 70 empty bands): 17 s on 16 vCPUs (AMD EPYC).", "Together these used 37 vCPU-minutes."]}}